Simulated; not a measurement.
{"formula": "HfSnSe3", "space_group": "Pnma", "property": "band gap", "method": {"name": "HSE06, without phonons or spin–orbit coupling, but for the values that name the coupling", "program": "dft", "known_error": "In our tests on 150 semiconductors to which it gave 1 to 4 eV, HSE06 missed the measured gap by 0.3 eV on average, and was up to about 1 eV too narrow in ionic ones."}, "notes": ["HSE06's band edges were sought on its k-mesh, at points where the ground state's bands lie at or near their edges, and where its own levels pointed to a narrower gap. So a place that symmetry doesn't fix is usually taken from those bands, and is only rough.", "The change that spin–orbit coupling makes to the gap is from HSE06 made self-consistent with it.", "Coordinates of k are in the reciprocal axes of the conventional cell."], "values": {"band_gap_eV": 1.33, "gap_type": "indirect, but nearly direct", "valence_top_at": "near k = (0.22, 0, 0)", "conduction_bottom_at": "Γ", "least_direct_gap_eV": 1.35, "least_direct_gap_at": "near k = (0.22, 0, 0)", "band_gap_with_spin_orbit_eV": 1.31, "least_direct_gap_with_spin_orbit_eV": 1.33}, "structure": {"cell": {"a": 9.642, "b": 3.829, "c": 14.541}, "sites": [["Hf", "4c", 0.1577, 0.25, 0.0504], ["Sn", "4c", 0.0502, 0.25, 0.6664], ["Se", "4c", 0.0175, 0.25, 0.8912], ["Se", "4c", 0.1723, 0.25, 0.4906], ["Se", "4c", 0.2646, 0.25, 0.218]], "relaxed_in": "r²SCAN+rVV10", "starting_structure": "a calculated one from the Alexandria database"}, "ground_state": {"method": "r²SCAN+rVV10", "program": "dft", "energy_above_hull_meV_per_atom": 1, "band_gap_eV": 1.01, "band_gap_with_spin_orbit_eV": 0.99, "magnetic_order": "none"}, "notes_on_the_results": {"notes": ["At their nearest, the two edges' k-points lie 0.14 Å⁻¹ apart."]}, "run_times": {"this_property": ["HSE06 single point with band energies (20 atoms, 32 k-points, bands at 4 k-points): 47 s on 32 vCPUs (AMD EPYC).", "HSE06 single point with band energies (20 atoms, 10 k-points, bands at 1 k-point): 32 s on 16 vCPUs (AMD EPYC).", "HSE06+SOC single point with band energies (20 atoms, 10 k-points, bands at 1 k-point): 2.3 min on 32 vCPUs (AMD EPYC).", "Together these used 1.8 vCPU-hours."]}}